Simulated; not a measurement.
{"formula": "Na3Mn2TiS6", "space_group": "C2/m", "property": "magnetic ground state among collinear orders", "method": {"name": "r²SCAN", "program": "dft", "known_error": "On metals of V to Ni other than oxides and halides in our tests, it told rightly whether a magnet has a net moment or is an antiferromagnet in 82 of 96, made strong magnets' net moments 14% too large on average, and gave moments to 13 of 22 that have no magnetic order. Its competing phases and elements may have used any of our builds. Put on one zero, their energies agreed within 0.13 meV per atom in nine of ten, but about one magnetic run in fifty ended in another state."}, "notes": ["The moments are spins alone, and a site's is that within a sphere whose radius is about 0.4 of its atom's shortest bond.", "A label such as S2 counts that element's sites, in the structure's order.", "Plain r²SCAN's moments in the antiferromagnetic metals that we tested were about right where the measured ones are large, but 1 to 2 μB too high where those are about 2 μB or less. Plain r²SCAN also gives moments, small or large, to many metals that have no magnetic order.", "Without a U, r²SCAN can turn an insulating sulfide or selenide with moments into a metal, as r²SCAN did GaV₄S₈ in our tests, though most such metals had no gap in HSE06 either."], "caution": "Some of these results are doubtful; see the notes after them.", "values": {"magnetic_order": "antiferromagnetic", "kind_of_order_is_decided_in_this_method": true, "net_moment_μB_per_formula_unit": 0.0, "site_moments_μB": {"Mn": [4.01, -4.01], "S2": [0.04, -0.04, 0.0]}, "list_of_orders": [{"order": "the ground state's order (spins opposed in all of the Mn–Mn pairs at 3.62 Å, half at 3.66 Å, half at 6.82 Å and all at 6.89 Å)", "energy_meV_per_magnetic_atom": -9.8}, {"order": "spins opposed in all of the Mn–Mn pairs at 3.62 Å, half at 3.66 Å, half at 6.82 Å and none at 6.89 Å", "energy_meV_per_magnetic_atom": -9.6}, {"order": "spins opposed in none of the Mn–Mn pairs at 3.62 Å, all at 3.66 Å, all at 6.82 Å and none at 6.89 Å", "energy_meV_per_magnetic_atom": -4.0}, {"order": "spins opposed in none of the Mn–Mn pairs at 3.62 Å, all at 3.66 Å, none at 6.82 Å and all at 6.89 Å", "energy_meV_per_magnetic_atom": -3.1}, {"order": "parallel spins", "energy_meV_per_magnetic_atom": 0}]}, "structure": {"cell": {"a": 6.415, "b": 10.743, "c": 6.886, "beta": 108.8}, "sites": [["Na", "2a", 0, 0, 0], ["Na", "4g", 0, 0.3318, 0], ["Mn", "4h", 0, 0.1665, 0.5], ["Ti", "2d", 0, 0.5, 0.5], ["S", "4i", 0.2389, 0, 0.7041], ["S", "8j", 0.2245, 0.3366, 0.711]], "relaxed_in": "r²SCAN", "starting_structure": "a calculated one from the Alexandria database"}, "ground_state": {"method": "r²SCAN", "program": "dft", "energy_above_hull_meV_per_atom": 11}, "notes_on_the_results": {"notes": ["By their coarse meshes of k-points, the list's energies can be several meV off.", "Spins are opposed in all of the Mn–Mn pairs at 3.58 Å and in half at 3.67 Å. The spins form (1 1 −1) layers 1.6 to 3.2 Å apart, two up and two down.", "This is the lowest state found from 12 collinear starts. The list's distances and energies, per Mn, are from rougher runs with fewer k-points, on the structure relaxed from parallel spins. With the two compared states relaxed and with the full k-points, this state lies 13.1 meV per Mn below parallel spins. The list leaves out further states, from +3.3 up.", "In its magnetic order, a distortion strains the crystal by up to 0.6% and shifts atoms by up to 0.02 Å, which is averaged out in the structure that is given. Before that averaging, Mn has 6 S at 2.46 to 2.63 Å."]}}